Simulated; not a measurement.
{"formula": "Nb2CAs", "space_group": "P6_3/mmc", "property": "the elastic constants, and the bulk, shear and Young's moduli", "method": {"name": "small strains, starting from the crystal as relaxed in LAK", "program": "VASP 6.6.1", "run_in": "LAK", "as_run": ["VASP strained the relaxed crystal, in LAK."], "in_general": "The cell is strained slightly along each independent direction, its atoms are relaxed, and the elastic constants are read from the stresses, in the ground state's own method and magnetic order. The moduli are Hill's means for a dense polycrystal at 0 K. They say how a perfect crystal gives at first, and nothing of when it yields or breaks. Our DFT code, VASP or ABINIT gives the forces and stresses, and our own scripts fit the constants to them. Outside our DFT code they also relax the atoms, and they correct VASP's stress for its cutoff."}, "notes": ["VASP strained the relaxed crystal, in LAK."], "values": {"bulk_modulus_in_GPa": 203, "shear_modulus_in_GPa": 125, "Young's_modulus_in_GPa": 312}, "structure": {"cell": {"a": 3.366, "c": 12.003}, "sites": [["Nb", "4f", "1/3", "2/3", 0.5941], ["C", "2a", 0, 0, 0], ["As", "2c", "1/3", "2/3", 0.25]], "relaxed_in": "LAK", "starting_structure": "a calculated one from the Materials Project"}, "notes_on_the_results": {"notes": ["Elastic constants in GPa (atoms relaxed under strains of about 2%, x along a and y in the plane of a and b): C₁₁ = 332, C₁₂ = 107, C₁₃ = 149, C₃₃ = 357, C₄₄ = 163.", "A polycrystal, by Hill's mean: bulk modulus 203 GPa, shear modulus 125 GPa, Young's modulus 312 GPa, Poisson's ratio 0.24."]}, "run_times": {"this_calculation": ["The learned potential PET-OMat, finite-difference Hessian to precondition DFT's relaxation, 4 runs (8 atoms): 10 to 11 s each on 4 vCPUs (AMD EPYC), summing to 43 s.", "VASP, LAK relaxation in a fixed cell for the elastic constants, 2 runs (8 atoms, 2,400 k-points, 3 steps): 8.3 to 9.3 min each on 16 vCPUs.", "VASP, LAK relaxation in a fixed cell for the elastic constants, 2 runs (8 atoms, 2,400 k-points, 3 steps): 15 to 23 min each on 32 vCPUs.", "Together these used 25 vCPU-hours."]}}